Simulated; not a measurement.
{"formula": "MgCo2B6", "space_group": "Immm", "property": "plasma frequency and Fermi velocity", "method": {"name": "r²SCAN", "program": "The DFT code and BoltzTraP2 26.3.1", "known_error": "In our tests on 28 metals, its plasma frequencies missed the measured ones by 13% in the median and were mostly too high, most of all in the magnets Fe and FeSn, at 1.7 and 2.6 times the measured."}, "notes": ["BoltzTraP2 interpolated the bands from 1151 irreducible k-points. The sums over the Fermi surface are at 300 K, without spin–orbit coupling. The plasma frequency is Drude's, unscreened. All electrons are taken to have one mean free path λ, which isn't calculated. Correlations that make electrons heavier are left out.", "The remaining notes are on the crystal's structure and ground state.", "r²SCAN puts the magnetic metals Cr, Fe and Co too low in energy beside many of their compounds, so one that has been made can seem unstable, most of all where that element is among its competing phases."], "values": {"plasma_frequency_eV": 1.61, "rms_fermi_velocity_1e5_m_per_s": 2.12, "resistivity_times_mean_free_path_1e-16_ohm_m2": 46.2, "lowest_plasma_frequency_eV": 1.21, "highest_plasma_frequency_eV": 1.94, "resistivity_times_mean_free_path_along_best_axis_1e-16_ohm_m2": 40.1, "resistivity_times_mean_free_path_along_worst_axis_1e-16_ohm_m2": 63.8}, "structure": {"cell": {"a": 3.02, "b": 5.914, "c": 8.396}, "sites": [["Mg", "2a", 0, 0, 0], ["Co", "4j", 0.5, 0, 0.347], ["B", "4h", 0, 0.1538, 0.5], ["B", "8l", 0, 0.2427, 0.3074]], "relaxed_in": "r²SCAN", "starting_structure": "a calculated one from the Alexandria database"}, "ground_state": {"method": "r²SCAN", "program": "dft", "energy_above_hull_meV_per_atom": 71, "magnetic_order": "none"}, "notes_on_the_results": {"notes": ["The plasma frequency is 1.94 eV along b, 1.58 along a and 1.21 along c, with a root mean square of 1.61. On their own k-mesh, these sums have 0.18 states per eV and atom at the Fermi level.", "The resistivity times λ is 40.1 × 10⁻¹⁶ Ω m² along b, 41.1 along a and 63.8 along c, with a harmonic mean of 46.2."]}, "run_times": {"this_property": ["r²SCAN single point with band energies (9 atoms, 640 k-points, bands at 192 k-points): 12 s on 4 vCPUs (AMD EPYC).", "r²SCAN single point with band energies, 4 runs (9 atoms, 640 k-points): from 5 s (bands at 457 k-points) to 8 s (bands at 1,151 k-points) on 16 vCPUs, summing to 25 s.", "BoltzTraP2, band interpolation and Boltzmann transport, 3 runs (9 atoms, 5 bands): from 4 s (192 irreducible k-points) to 10 s (1,151 irreducible k-points) on 4 vCPUs (AMD EPYC), summing to 20 s.", "Together these used 8.8 vCPU-minutes."]}}